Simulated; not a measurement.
{"formula": "GeNb2O6", "space_group": "C2/c", "property": "band gap", "method": {"name": "HSE06, without phonons or spin–orbit coupling, but for the values that name the coupling", "program": "dft", "known_error": "In our tests on 25 oxides of early transition metals to which it gave 2 to 4 eV, HSE06 missed the measured gap, mostly an edge of absorption, by 0.4 eV on average, and was usually too wide."}, "notes": ["HSE06's band edges were sought on its k-mesh, at points where the ground state's bands lie at or near their edges, and where its own levels pointed to a narrower gap. So a place that symmetry doesn't fix is usually taken from those bands, and is only rough.", "Coordinates of k are in the reciprocal axes of the conventional cell."], "caution": "The crystal's structure or ground state is in some doubt; see the notes after the results.", "values": {"band_gap_eV": 2.73, "gap_type": "indirect", "valence_top_at": "zone-boundary point k = (1, 0, 0)", "conduction_bottom_at": "near k = (0.98, 0.27, 0.16)", "least_direct_gap_eV": 2.8, "least_direct_gap_at": "near k = (0.96, 0.24, 0.09)", "band_gap_with_spin_orbit_eV": 2.73}, "structure": {"cell": {"a": 16.8, "b": 4.887, "c": 5.552, "beta": 90.51}, "sites": [["Ge", "4e", 0, 0.1832, 0.25], ["Nb", "8f", 0.1682, 0.2432, 0.6785], ["O", "8f", 0.0685, 0.0801, 0.6006], ["O", "8f", 0.142, 0.4567, 0.9356], ["O", "8f", 0.2183, 0.0633, 0.3496]], "relaxed_in": "r²SCAN", "starting_structure": "a calculated one from the Open Quantum Materials Database"}, "ground_state": {"method": "r²SCAN", "program": "dft", "energy_above_hull_meV_per_atom": 23, "band_gap_eV": 2.11, "magnetic_order": "none"}, "notes_on_the_results": {"notes": ["Spin–orbit coupling doesn't change the gap in r²SCAN on this structure, and so is taken not to change HSE06's.", "The remaining notes are on the crystal's structure and ground state.", "Another structure of this formula, one built by analogy with a form of SnNb₂O₆, in space group Cc, lies 6 meV per atom below the crystal."]}, "run_times": {"this_property": ["HSE06 single point with band energies (18 atoms, 36 k-points, bands at 3 k-points): 25 s on 16 vCPUs (AMD EPYC).", "r²SCAN+SOC single point with band energies (18 atoms, 36 k-points, with a search for the band edges over many further k-points): 12 s on 16 vCPUs (AMD EPYC).", "Together these used 9.9 vCPU-minutes.", "Of these, the runs added for a study of the band edges with spin–orbit coupling (methods run: r²SCAN+SOC) used 3.2 vCPU-minutes.", "A calculation may also rest on runs that weren't added for it."]}}